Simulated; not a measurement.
{"formula": "Cs2NaRhBr6", "space_group": "P-3m1", "property": "orbital make-up of the electronic states", "method": {"name": "r²SCAN+rVV10, with Löwdin's projections of the states", "program": "our DFT code", "known_error": "In our tests on 61 crystals, our DFT code and VASP agreed within 0.05 eV on a centre and 1 point on a share nine times in ten, but another choice of orbitals often changes a share by 10 to 60% of itself, and typically moves a centre by 0.1 eV, or by 0.3 for an early metal's d and 0.7 for a metal's p."}, "notes": ["Our DFT code projects the states on free atoms' orbitals, made orthogonal by Löwdin's method, and our own script averages over energy, so counts and shares are approximate.", "A shell's centre is the mean energy of the middle 80% of its filled states, over all its element's atoms, and its marks are the means around their 10% and 90% points. Its count includes its share of the bonds, so a formally empty shell has one too.", "Energies are from the valence-band top, and states are counted down to −12 eV, or −17 for Cs 5p and Br 4p. A shell may have gaps between its marks, so its centre is a mean and needn't be a level. Weight in a distant band can pull a mark far out, and the centre too.", "The shares of the highest filled and the lowest empty state are means over any states that are degenerate with them. Those within 0.3 eV can differ, since a flatter band nearby can outweigh that state.", "The rest of the states lies in shells that aren't named, such as most elements' outer s, or in no orbital, as between the atoms. Most metals' empty p shells aren't projected on, so their neighbours' counts and shares take in part of that weight.", "The empty d shell of Cs isn't projected on, so the other atoms' shares take in part of that weight.", "These states are calculated without spin–orbit coupling, which would split Br 4p and Cs 5p.", "The remaining notes are on the crystal's structure and ground state.", "In our tests on compounds of Rh, Ir, Pd, Pt or Au with oxygen or a halogen, the gap in r²SCAN+rVV10 was typically 30 to 50% narrower than HSE06's, which may itself be too wide."], "structure": {"cell": {"a": 7.46, "c": 6.652}, "sites": [["Cs", "2d", "1/3", "2/3", 0.2593], ["Na", "1a", 0, 0, 0], ["Rh", "1b", 0, 0, 0.5], ["Br", "6i", 0.1613, 0.8387, 0.7124]], "relaxed_in": "r²SCAN+rVV10", "starting_structure": "a calculated one, made by putting other elements into a structure from the Materials Project or the Crystallography Open Database and relaxing it with the learned potential PET-OMat"}, "values": {"filled_shells": {"Cs 5p": {"electrons_per_atom": 6.0, "centre_eV": -7.06, "lower_mark_eV": -7.1, "upper_mark_eV": -7.0}, "Rh 4d": {"electrons_per_atom": 7.8, "centre_eV": -1.79, "lower_mark_eV": -3.6, "upper_mark_eV": -0.1}, "Br 4p": {"electrons_per_atom": 5.5, "centre_eV": -1.87, "lower_mark_eV": -3.6, "upper_mark_eV": -0.6}}, "shares_within_0.3_eV_of_the_valence_band_top_percent": {"Rh 4d": 58, "Br 4p": 40, "the rest": 2}, "shares_within_0.3_eV_of_the_conduction_band_bottom_percent": {"Rh 4d": 50, "Br 4p": 43, "the rest": 7}, "shares_of_the_highest_filled_state_percent": {"Rh 4d": 57, "Br 4p": 42, "the rest": 1}, "shares_of_the_lowest_empty_state_percent": {"Rh 4d": 51, "Br 4p": 40, "the rest": 9}}, "ground_state": {"method": "r²SCAN+rVV10", "program": "our DFT code", "energy_above_hull_meV_per_atom": 5, "magnetic_order": "none"}, "notes_on_the_results": {"notes": ["The highest energy at which Cs 5p holds most of the states is −6.95 eV, and the next band begins 2.65 eV above that."]}, "run_times": {"this_property": ["Our DFT code, r²SCAN+rVV10 single point with density of states (10 atoms, 4×4×4 k-mesh, 9×9×9 k-mesh for the density of states): 12 s on 16 vCPUs (AMD EPYC)."]}}